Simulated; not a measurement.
{"formula": "Cr3C2", "space_group": "Cmcm", "property": "electron–phonon coupling and superconductivity", "method": {"name": "An attempt at harmonic phonons and their coupling to the electrons by linear response in r²SCAN, without spin–orbit coupling, and then at the isotropic Eliashberg equations, with an assumed μ* of 0.13, the conventional value (arXiv:cond-mat/9604124), which we take at the phonons' root mean square energy", "program": "dft", "known_error": "In our tests on 39 superconductors it gave 0.3 to 5.5 times the measured transition temperature, and typically 1.3 times, on 20 its λ was typically 1.5 times the value inferred from experiment, and a few metals that hardly superconduct, or don't, got transitions of up to 12 K."}, "notes": ["Spin fluctuations are left out, and if they are strong here they would lower the transition, or remove it.", "In our test, V and two compounds of Ni got three to five times their measured transitions, and other crystals that are rich in V, Cr or Ni may too.", "The remaining notes are on the crystal's structure and ground state.", "A real form can lie above another if it is made at high pressure or temperature. DFT can also misrank two forms, as r²SCAN puts rutile above anatase, and hcp Co above bcc.", "r²SCAN puts the magnetic metals Cr, Fe and Co too low in energy beside many of their compounds, so one that has been made can seem unstable, most of all where that element is among its competing phases.", "r²SCAN can give a metal moments that are too large, or that the real one lacks, and can choose the wrong order."], "caution": "Some of these results are doubtful; see the notes after them.", "values": {"electron_phonon_coupling_lambda": null, "superconducting_temperature_K": null}, "structure": {"cell": {"a": 2.823, "b": 9.227, "c": 7.023}, "sites": [["Cr", "4c", 0, 0.102, 0.25], ["Cr", "8f", 0, 0.36, 0.0694], ["C", "4a", 0, 0, 0], ["C", "4c", 0, 0.7457, 0.25]], "relaxed_in": "r²SCAN", "starting_structure": "a calculated one from the Materials Project"}, "ground_state": {"method": "r²SCAN", "program": "dft", "energy_above_hull_meV_per_atom": 27, "magnetic_order": "antiferromagnetic"}, "notes_on_the_results": {"notes": ["No value is given. The ground state has moments, which a run in PBEsol didn't keep, and this calculation is of the crystal without them.", "The run's numbers follow all the same. They may be far off.", "The DFT code relaxed the crystal again in r²SCAN, where its volume is 3.6% smaller and its cell's proportions change by 2%. Linear response gave its harmonic phonons and their coupling to the electrons, on a mesh that stands for a supercell 11 Å wide. The electrons' smearing of 0.4 eV, with which the phonons were calculated, can hide a weak charge-density wave. For the sums over the Fermi surface, the phonons and their coupling were interpolated onto a much denser mesh.", "Coupling: λ = 0.58, with 0.61 states per eV per atom at r²SCAN's Fermi level. The phonons that couple have a logarithmic mean of 29.5 meV and a root mean square of 38.3 meV, so λ⟨ω²⟩ = 854 meV². That product goes inversely as the mass of the atoms that move, so it weighs light atoms most, and compares the strength of scattering only between crystals of like masses. The highest phonon is 94.9 meV.", "Phonons under 28.5 meV give half of λ. By wavevector, the 42% of the zone that couples most strongly gives half. The three lowest of the 30 branches give 27%. By the atoms that move, Cr gives 0.46 and C gives 0.12.", "Transition: the isotropic Eliashberg equations give 4.4 K with an assumed repulsion of μ* = 0.13 at the phonons' root mean square energy, 6.6 K with 0.10 and 2.7 K with 0.16. McMillan's formula gives 4.9 K, and Allen and Dynes's 5.0 K.", "The anisotropic equations, which let the gap vary over the Fermi surface as it can in a clean crystal, and follow the density of states away from the Fermi level, give 4.9 K. At a quarter of that temperature, the middle 90% of the states at the Fermi level have gaps of 0.49 to 0.92 meV, a spread of 61% of their mean.", "The coupling makes the electrons 1 + λ = 1.58 times as heavy, and with that their heat capacity over the temperature is γ = 11.42 mJ/(mol K²) per formula unit. The bands alone give a plasma energy of E = 3.9 eV and a Fermi speed of v = 0.29 × 10⁶ m/s, in the mean over directions. Without defects, the London penetration depth is then ħc√(1 + λ)/E = 64 nm. Mitrović's fit gives a superconducting gap of Δ = 0.671 meV for the isotropic transition, and so a coherence length of ħv/(πΔ(1 + λ)) = 56.6 nm.", "With an eighth of the points on the mesh for the Fermi surface, λ comes out within 1%, and the transition within 0.1 K. The full mesh's density of states is within 3% of the converged one. The phonons' own mesh wasn't refined. At q = (0, 0, 0.5), q = (0, 1, 0.5), q = (0.5, 0.5, 0), q = (0.5, 0.5, 0.5) and q = (0.5, 0.5, 1) in the reciprocal axes of the cell that is given, where a distortion would double the primitive cell, the phonons are merely interpolated, so an instability there could be missed.", "The remaining notes are on the crystal's structure and ground state.", "The crystal lies 27 meV per atom above another structure of this formula, a measured one (COD 9009906) in space group Pnma."]}, "run_times": {"this_property": ["r²SCAN single point, 2 runs (10 atoms): 7 s (96 k-points) and 18 s (960 k-points) on 4 vCPUs (AMD EPYC).", "r²SCAN relaxation (10 atoms, 432 k-points, 7 steps): 10 s on 16 vCPUs (AMD EPYC).", "r²SCAN DFPT electron–phonon coupling with its ground state, Boltzmann resistivity and Eliashberg equations (10 atoms, 540 k-points, 20-point q-mesh, 10,240-point fine k- and q-mesh): 2.4 h on 60 vCPUs (Intel Xeon).", "Together these used 145 vCPU-hours."]}}